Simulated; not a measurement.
{"subject": "Diffusion of Ni in place of Si, with one Si vacancy, along the (114)[1-10] symmetric tilt boundary of MoSi2 (C11b)", "series": ["Vacancies, alone or with a guest, diffusing along the (114)[1-10] symmetric tilt boundary of MoSi2 (C11b), in which the moving element changes", "Diffusion of Ni in place of Si, with one Si vacancy, along grain boundaries of MoSi2 (C11b), in which the boundary changes"], "method": "Plane-wave PAW r²SCAN, at a cutoff of 480 eV, with no spin–orbit coupling, zero-point energy, tunnelling or entropy. The periodic cell has 144 sites and one defect, 9.1 Å from its images. Its size is fixed, as are the atoms at its second boundary, 12.0 Å away. The perfect crystal's cell has 81 sites, and meshes that are about as dense. The perfect crystal's lowest form was also relaxed in r²SCAN in a cell of 432 sites. That changes its lowest energy by -0.61 eV in r²SCAN, -0.47 eV in PBEsol and -0.48 eV in RPBE, and the segregation energies count from there. The perfect crystal's barriers are still the smaller cell's. A learned potential proposed the defect's forms and the hops between them, some of several atoms at once, within about 4.5 Å of the boundary. An optimiser of ours then relaxed on r²SCAN's forces the forms that might be lowest, and the forms and saddles of the lowest routes, aiming at 0.03 eV/Å, on 4 k-points and with a Gaussian smearing of 0.25 eV. It passed by those of the host's hops that the potential, corrected by the case's DFT results, put about 0.3 eV or more under their route's top. Hops in which atoms pass from site to site in a ring round the cell, or that take an antisite about half its width from the rest of the defect, were left out. Each relaxed hop was traced from end to end, in steps that move no atom by more than about 1 Å, so a short one may have no points but its ends and its top. No frequencies were calculated. Each energy is a single point on 29 k-points, with a search for lower electronic states, extrapolated from a smearing of 0.15 eV. There the program solves a few k-points and interpolates to the rest, and the search's trials take a coarser mesh. The other methods are such single points on r²SCAN's deciding structures, on 29 k-points, scaled to their own volume of MoSi2: PBEsol (360 eV, lengths × 0.9978) and RPBE (360 eV, lengths × 1.0101). Lengths, charges and moments are r²SCAN's. A route is a chain of hops that carries Ni on without end, at least partly along the named direction, and its migration barrier is its highest point over that defect's lowest form. A guest and its vacancy or extra atom travel together, within about half the cell's width, so routes on which they part are left out. Of the host's atoms only Si was sent from site to site, so forms and routes with antisites weren't sought, though any that turned up count. They could raise or lower the barrier. Each migration barrier counts from the lowest state in its own cell, so where the boundary binds the mover it can have a higher one than the crystal and still carry more.", "known_errors": "In random cases without a gap, a second search, twice as hard and on another potential, changed the easiest direction's value by 0.03 eV on average (2% of the mean value), and by over 0.1 eV in 4 of 32, and the other direction's by 0.02 eV on average (1% of the mean value), and by over 0.1 eV in 3 of 32. In tests, mostly of metals' grain boundaries, a new search in a cell of about twice the area changed the easiest direction's value by 0.15 eV on average (8% of the mean value), and by over 0.1 eV in 7 of 12, and the other direction's by 0.13 eV on average (6% of the mean value), and by over 0.1 eV in 3 of 11. One ordered boundary or interface at 0 K isn't a real one, which is more disordered and has many routes. In MoSi2 and WSi2 a defect's energy can converge slowly with the cell's size. So a weak binding's sign may differ at a lower coverage. ", "lab_check": "Too few measurements could be compared to pass or fail our migration barriers in conducting compounds. The mean error of r²SCAN was 1.56 eV for 3 loosely measured activation energies of guests in films of TiN (205% of their size, with all of ours too high). Such measurements disagree widely, and a film may have open gaps between its grains.", "clean_boundary": {"method": "r²SCAN", "crystal": "C11b", "disorientation_deg": 81.73, "energy_J_m2": 1.927, "excess_volume_A": 0.18, "work_of_separation_J_m2": 3.55, "roomiest_hole_radius_A": 2.0, "roomiest_hole_radius_in_the_bulk_A": 1.73, "repeat_in_coincidence_cells": 1, "found_by": "A search of 1,201 trials on interatomic potentials, ranked by the learned PET-MAD, varied the grains' slide, the boundary's number of atoms and its repeat, at the crystal's composition. r²SCAN relaxed the lowest candidates, and this is the lowest of those that ended soundly, or the simplest that ties with it."}, "in_the_perfect_crystal": [{"defect": "Ni in place of Si, with one Si vacancy", "searched": {"PET-MAD": {"starts": 42, "forms": 10, "paths": 9}, "r²SCAN": {"forms": 9, "paths": 2}}, "forms": [{"form": "A", "Ni": {"neighbours_A": {"Si": [2.44, 2.44, 2.59, 2.65, 3.04, 3.04], "Mo": [2.58, 2.61, 2.71, 2.71, 2.81]}, "next_atom_beyond_those_A": 3.28, "Voronoi_volume_A3": 14.7, "from_the_nearest_Si_site_A": 0.2, "Bader_charge_e": -0.15, "moment_muB": 0.67}, "emptiest_Si_site_before_it_was_emptied": {"neighbours_A": {"Si": [2.58, 2.63, 2.63, 2.63, 2.63, 3.2, 3.2, 3.2, 3.2], "Mo": [2.6, 2.6, 2.6, 2.6, 2.62]}, "next_atom_beyond_those_A": 4.11, "Voronoi_volume_A3": 13.4}, "nearest_atom_to_that_site_now_A": 2.43, "Ni_to_that_A": 2.43, "over_the_lowest_form_eV": {"r²SCAN": 0.0}}, {"form": "B", "Ni": {"neighbours_A": {"Si": [2.43, 2.43, 2.53, 2.58, 2.58], "Mo": [2.62, 2.62, 2.65, 2.75, 2.75]}, "next_atom_beyond_those_A": 3.18, "Voronoi_volume_A3": 13.2, "from_the_nearest_Si_site_A": 0.16, "Bader_charge_e": -0.25, "moment_muB": 0.68}, "emptiest_Si_site_before_it_was_emptied": {"neighbours_A": {"Si": [2.58, 2.63, 2.63, 2.63, 2.63, 3.2, 3.2, 3.2, 3.2], "Mo": [2.6, 2.6, 2.6, 2.6, 2.62]}, "next_atom_beyond_those_A": 4.11, "Voronoi_volume_A3": 13.4}, "nearest_atom_to_that_site_now_A": 2.47, "Ni_to_that_A": 3.05, "over_the_lowest_form_eV": {"r²SCAN": 0.25}}], "main_hops": [{"hop": 1, "between_forms": ["A", "A"], "atoms_that_move_A": [["Ni", 2.24]], "Ni_at_the_top": {"neighbours_A": {"Si": [2.44, 2.45, 2.71, 2.73, 2.96, 2.96], "Mo": [2.48, 2.48, 2.86, 2.88]}, "next_atom_beyond_those_A": 3.38, "Voronoi_volume_A3": 15.8, "Bader_charge_e": -0.08, "moment_muB": 0.61}, "top_over_its_two_ends_eV": {"r²SCAN": [0.15, 0.15]}, "top_over_the_lowest_form_eV": {"r²SCAN": 0.15}}, {"hop": 2, "between_forms": ["B", "A"], "atoms_that_move_A": [["Si", 2.53]], "Si_at_the_top": {"neighbours_A": {"Ni": [2.34], "Mo": [2.38, 2.4], "Si": [2.39]}, "next_atom_beyond_those_A": 2.8, "Voronoi_volume_A3": 16.3, "Bader_charge_e": 0.06, "moment_muB": 0.01}, "top_over_its_two_ends_eV": {"r²SCAN": [0.26, 0.51]}, "top_over_the_lowest_form_eV": {"r²SCAN": 0.51}}], "lowest_route_in_any_direction": {"hops_in_a_repeat": 10, "repeat_A": 4.53, "highest_hop": 2}}], "at_the_boundary": [{"defect": "Ni in place of Si, with one Si vacancy", "searched": {"PET-MAD": {"starts": 292, "forms": 298, "paths": 577}, "r²SCAN": {"forms": 32, "paths": 20, "further_tops_looked_at": 34}}, "forms": [{"form": "A", "Ni": {"height_A": 0.42, "neighbours_A": {"Si": [2.15, 2.27, 2.29, 2.29, 2.32], "Mo": [2.61, 2.75, 2.81]}, "next_atom_beyond_those_A": 3.2, "Voronoi_volume_A3": 12.2, "from_the_nearest_Si_site_A": 0.42, "Bader_charge_e": -0.9, "moment_muB": 0.0}, "emptiest_Si_site_before_it_was_emptied": {"height_A": 0.24, "neighbours_A": {"Si": [2.28, 2.34, 2.5, 2.51, 2.7], "Mo": [2.46, 2.52, 2.66]}, "next_atom_beyond_those_A": 2.99, "Voronoi_volume_A3": 13.2}, "nearest_atom_to_that_site_now_A": 1.88, "Ni_to_that_A": 4.75, "host_atoms_well_off_their_sites": 1, "over_the_lowest_form_eV": {"r²SCAN": 0.0}}, {"form": "B", "Ni": {"height_A": 0.51, "neighbours_A": {"Si": [2.15, 2.26, 2.29, 2.29, 2.33], "Mo": [2.62, 2.75, 2.79]}, "next_atom_beyond_those_A": 3.21, "Voronoi_volume_A3": 12.2, "from_the_nearest_Si_site_A": 1.74, "Bader_charge_e": -0.95, "moment_muB": 0.0}, "emptiest_Si_site_before_it_was_emptied": {"height_A": 0.24, "neighbours_A": {"Si": [2.28, 2.34, 2.5, 2.51, 2.7], "Mo": [2.46, 2.52, 2.66]}, "next_atom_beyond_those_A": 2.99, "Voronoi_volume_A3": 13.2}, "nearest_atom_to_that_site_now_A": 1.83, "Ni_to_that_A": 1.83, "host_atoms_well_off_their_sites": 2, "over_the_lowest_form_eV": {"r²SCAN": 0.05}}, {"form": "C", "Ni": {"height_A": 0.4, "neighbours_A": {"Si": [2.14, 2.28, 2.31, 2.32, 2.35], "Mo": [2.57, 2.72, 2.78]}, "next_atom_beyond_those_A": 3.14, "Voronoi_volume_A3": 12.2, "from_the_nearest_Si_site_A": 0.38, "Bader_charge_e": -0.87, "moment_muB": 0.0}, "emptiest_Si_site_before_it_was_emptied": {"height_A": 0.24, "neighbours_A": {"Si": [2.28, 2.34, 2.5, 2.51, 2.7], "Mo": [2.46, 2.52, 2.66]}, "next_atom_beyond_those_A": 2.99, "Voronoi_volume_A3": 13.2}, "nearest_atom_to_that_site_now_A": 1.6, "Ni_to_that_A": 4.76, "host_atoms_well_off_their_sites": 2, "over_the_lowest_form_eV": {"r²SCAN": 0.06}}, {"form": "D", "Ni": {"height_A": 0.56, "neighbours_A": {"Si": [2.14, 2.27, 2.3, 2.33, 2.37], "Mo": [2.57, 2.74, 2.75]}, "next_atom_beyond_those_A": 3.13, "Voronoi_volume_A3": 12.2, "from_the_nearest_Si_site_A": 1.67, "Bader_charge_e": -0.89, "moment_muB": 0.0}, "emptiest_Si_site_before_it_was_emptied": {"height_A": 0.24, "neighbours_A": {"Si": [2.28, 2.34, 2.5, 2.51, 2.7], "Mo": [2.46, 2.52, 2.66]}, "next_atom_beyond_those_A": 2.99, "Voronoi_volume_A3": 13.2}, "nearest_atom_to_that_site_now_A": 1.68, "Ni_to_that_A": 2.74, "host_atoms_well_off_their_sites": 2, "over_the_lowest_form_eV": {"r²SCAN": 0.09}}, {"form": "E", "Ni": {"height_A": 3.01, "neighbours_A": {"Si": [2.41, 2.42, 2.43, 2.49, 2.53, 2.97], "Mo": [2.67, 2.68, 2.69, 2.69, 2.72]}, "next_atom_beyond_those_A": 3.1, "Voronoi_volume_A3": 12.6, "from_the_nearest_Si_site_A": 0.06, "Bader_charge_e": -0.33, "moment_muB": 0.0}, "emptiest_Si_site_before_it_was_emptied": {"height_A": 0.24, "neighbours_A": {"Si": [2.28, 2.34, 2.5, 2.51, 2.7], "Mo": [2.46, 2.52, 2.66]}, "next_atom_beyond_those_A": 2.99, "Voronoi_volume_A3": 13.2}, "nearest_atom_to_that_site_now_A": 2.08, "Ni_to_that_A": 4.25, "over_the_lowest_form_eV": {"r²SCAN": 2.3}}, {"form": "F", "Ni": {"height_A": 4.17, "neighbours_A": {"Si": [2.05, 2.05, 2.06, 2.06], "Mo": [2.58, 2.59, 2.62, 2.64]}, "next_atom_beyond_those_A": 3.55, "Voronoi_volume_A3": 10.0, "from_the_nearest_Si_site_A": 1.64, "Bader_charge_e": -2.2, "moment_muB": 0.0}, "emptiest_Si_site_before_it_was_emptied": {"height_A": 0.24, "neighbours_A": {"Si": [2.28, 2.34, 2.5, 2.51, 2.7], "Mo": [2.46, 2.52, 2.66]}, "next_atom_beyond_those_A": 2.99, "Voronoi_volume_A3": 13.2}, "nearest_atom_to_that_site_now_A": 1.92, "Ni_to_that_A": 5.44, "host_atoms_well_off_their_sites": 1, "over_the_lowest_form_eV": {"r²SCAN": 3.04}}], "main_hops": [{"hop": 1, "between_forms": ["B", "A"], "atoms_that_move_A": [["Ni", 1.99]], "Ni_at_the_top": {"height_A": 0.52, "neighbours_A": {"Si": [2.2, 2.25]}, "next_atom_beyond_those_A": 2.48, "Voronoi_volume_A3": 12.6, "Bader_charge_e": -0.5, "moment_muB": 0.12}, "top_over_its_two_ends_eV": {"r²SCAN": [1.8, 1.85]}, "top_over_the_lowest_form_eV": {"r²SCAN": 1.85}}, {"hop": 2, "between_forms": ["one that isn't listed", "E"], "atoms_that_move_A": [["Ni", 3.96]], "Ni_at_the_top": {"height_A": 1.95, "neighbours_A": {"Si": [2.21], "Mo": [2.31, 2.45, 2.52, 2.53]}, "next_atom_beyond_those_A": 3.12, "Voronoi_volume_A3": 15.8, "Bader_charge_e": -0.44, "moment_muB": -0.0}, "top_over_the_lowest_form_eV": {"r²SCAN": 4.26}}, {"hop": 3, "between_forms": ["F", "E"], "atoms_that_move_A": [["Si", 2.47], ["Si", 2.28], ["Ni", 1.63], ["Si", 1.02]], "Ni_at_the_top": {"height_A": 3.86, "neighbours_A": {"Si": [2.1, 2.1, 2.18, 2.26], "Mo": [2.51, 2.58, 2.62]}, "next_atom_beyond_those_A": 2.98, "Voronoi_volume_A3": 11.5, "Bader_charge_e": -1.29, "moment_muB": 0.0}, "top_over_its_two_ends_eV": {"r²SCAN": [1.29, 2.02]}, "top_over_the_lowest_form_eV": {"r²SCAN": 4.33}}, {"hop": 4, "between_forms": ["one that isn't listed", "one that isn't listed"], "atoms_that_move_A": [["Si", 2.74]], "Si_at_the_top": {"height_A": 2.5, "neighbours_A": {"Ni": [2.05], "Si": [2.18]}, "next_atom_beyond_those_A": 2.43, "Voronoi_volume_A3": 15.5, "moment_muB": 0.0}, "top_over_the_lowest_form_eV": {"r²SCAN": 4.34}}], "lowest_route_along_[1-10]": {"hops_in_a_repeat": 12, "repeat_A": {"[1-10]": 4.53, "[22-1]": 0.0}, "highest_hop": 1, "migration_barrier_eV": {"r²SCAN": 1.85, "PBEsol": 1.74, "RPBE": 1.65}}, "lowest_route_along_[22-1]": {"hops_in_a_repeat": 14, "repeat_A": {"[1-10]": 2.26, "[22-1]": 5.98}, "highest_hop": 4, "migration_barrier_eV": {"r²SCAN": 4.34, "PBEsol": 4.48, "RPBE": 4.12}}}], "result": {"along [1-10]": {"migration_barrier_eV": {"r²SCAN": 1.85, "PBEsol": 1.74, "RPBE": 1.65}}, "along [22-1]": {"migration_barrier_eV": {"r²SCAN": 4.34, "PBEsol": 4.48, "RPBE": 4.12}}, "segregation_energy_eV_negative_if_bound": {"r²SCAN": -4.79, "PBEsol": -4.86, "RPBE": -4.4}, "easiest_top_over_the_lowest_state_in_the_perfect_crystal_eV": {"r²SCAN": -2.94, "PBEsol": -3.12, "RPBE": -2.74}, "easiest_direction_less_the_perfect_crystal_eV": {"r²SCAN": 1.34, "PBEsol": 1.3, "RPBE": 1.24}, "with_the_segregation_energy_counted": {"about": "That difference plus the segregation energy is the change in the activation energy of the flux that this defect carries, while it's dilute and in equilibrium with the perfect crystal. A strongly bound one soon fills its sites, and then gains less. Another defect may carry more.", "easiest_direction_less_the_perfect_crystal_eV": {"r²SCAN": -3.45, "PBEsol": -3.56, "RPBE": -3.16}, "agreement": "The methods agree on the sign. In r²SCAN, PBEsol and RPBE that flux has a lower activation energy along the boundary. They span 0.40 eV, or 11% of the largest."}, "log10_rates": {"about": "The common logarithm of (kT/h) exp(−E/kT), per second, with that migration barrier as E. The prefactor is assumed, and entropies and correlation are left out, so it may be off by a few powers of ten. It's for a defect that is already there.", "at_100_C": {"easiest direction": {"r²SCAN": -12.1, "PBEsol": -10.6, "RPBE": -9.4, "spread": 2.7}}, "at_400_C": {"easiest direction": {"r²SCAN": -0.7, "PBEsol": 0.1, "RPBE": 0.8, "spread": 1.5}}}}, "structures": {"of": "Ni in place of Si, with one Si vacancy, at the boundary, relaxed in r²SCAN", "cell_A": [[6.792, -5.9819, 0.0], [6.792, 5.9819, 0.0], [0.0, 0.0, 24.0344]], "boundary_at_z_A": 12.02, "symbols": "Mo Mo Mo Mo Mo Mo Si Si Si Si Si Si Si Si Si Si Si Si Si Si Si Si Si Si Mo Mo Mo Mo Mo Mo Mo Mo Mo Mo Mo Mo Mo Mo Mo Mo Mo Mo Mo Mo Mo Mo Mo Mo Mo Mo Mo Mo Mo Mo Mo Mo Mo Mo Mo Mo Mo Mo Mo Mo Mo Mo Si Si Si Si Si Si Si Si Si Si Si Si Si Si Si Si Si Si Si Si Si Si Si Si Si Si Si Si Si Si Si Si Si Si Si Si Si Si Si Si Si Si Si Si Si Si Si Si Si Si Si Si Si Si Si Si Si Si Si Si Si Si Si Si Si Si Si Si Si Si Si Si Si Si Si Si Ni", "lowest_form_A": [[0.06, 5.03, 0.49], [-0.24, 0.86, 22.92], [4.58, 5.03, 0.49], [4.29, 0.86, 22.92], [9.11, 5.03, 0.49], [8.82, 0.86, 22.92], [0.8, 2.63, 0.24], [2.66, 1.52, 0.98], [2.45, 4.25, 1.65], [2.05, 0.12, 22.04], [-0.24, 3.44, 22.35], [2.27, 4.42, 23.31], [5.33, 2.63, 0.24], [7.18, 1.52, 0.98], [6.98, 4.25, 1.65], [6.58, 0.12, 22.04], [4.29, 3.44, 22.35], [6.79, 4.42, 23.31], [9.86, 2.63, 0.24], [11.71, 1.52, 0.98], [11.51, 4.25, 1.65], [11.11, 0.12, 22.04], [8.82, 3.44, 22.35], [11.32, 4.42, 23.31], [0.22, 0.78, 2.07], [2.43, 2.51, 3.53], [0.15, 4.22, 5.01], [-2.13, 5.93, 6.5], [2.38, 1.66, 8.0], [0.08, 3.35, 9.41], [2.27, 5.13, 10.94], [2.26, 1.01, 12.51], [2.09, 5.19, 14.06], [-0.13, 3.45, 15.48], [2.12, 1.76, 17.0], [4.38, 0.04, 18.47], [-0.17, 4.33, 19.97], [2.09, 2.63, 21.42], [4.74, 0.78, 2.07], [6.96, 2.51, 3.53], [4.68, 4.22, 5.01], [2.4, 5.94, 6.5], [6.91, 1.66, 8.0], [4.62, 3.36, 9.44], [6.94, 5.15, 10.96], [6.71, 0.96, 12.51], [6.74, 5.22, 14.04], [4.41, 3.44, 15.55], [6.66, 1.75, 16.99], [8.9, 0.05, 18.48], [4.36, 4.33, 19.98], [6.62, 2.63, 21.42], [9.27, 0.78, 2.07], [11.48, 2.51, 3.53], [9.21, 4.22, 5.01], [6.93, 5.93, 6.5], [11.43, 1.66, 8.01], [9.15, 3.36, 9.48], [11.42, 5.1, 11.0], [11.4, 0.66, 12.49], [11.21, 5.17, 14.03], [8.94, 3.45, 15.49], [11.19, 1.75, 16.96], [13.43, 0.05, 18.47], [8.89, 4.33, 19.97], [11.14, 2.63, 21.42], [0.15, 3.35, 2.57], [0.18, 5.94, 3.02], [2.42, 5.08, 4.07], [0.15, 1.65, 4.51], [2.41, 0.8, 5.54], [2.4, 3.37, 6.0], [0.12, 2.52, 7.03], [0.12, 5.09, 7.49], [2.36, 4.23, 8.51], [0.11, 0.8, 8.95], [0.04, 5.87, 10.01], [2.28, 2.6, 10.47], [3.3, 3.55, 12.6], [-0.13, 4.44, 12.82], [-0.06, 1.74, 13.61], [2.12, 2.62, 14.56], [2.18, 0.01, 14.99], [-0.13, 0.88, 16.03], [2.14, 4.32, 16.47], [-0.14, 5.18, 17.49], [-0.15, 2.61, 17.96], [2.1, 3.46, 19.0], [2.1, 0.89, 19.47], [-0.18, 1.74, 20.47], [2.08, 5.2, 20.91], [4.68, 3.35, 2.57], [4.71, 5.94, 3.03], [6.95, 5.08, 4.07], [4.68, 1.65, 4.51], [6.93, 0.79, 5.54], [6.93, 3.36, 6.01], [4.66, 2.53, 7.04], [4.65, 5.1, 7.51], [6.91, 4.23, 8.53], [4.63, 0.78, 8.94], [4.59, 5.89, 10.06], [6.89, 2.59, 10.46], [4.53, 1.56, 11.26], [5.7, 3.56, 12.41], [4.48, 1.62, 13.72], [6.71, 2.66, 14.52], [6.64, 0.01, 15.0], [4.4, 0.86, 16.06], [6.68, 4.31, 16.47], [4.39, 5.19, 17.48], [4.38, 2.62, 17.96], [6.63, 3.46, 19.0], [6.62, 0.89, 19.47], [4.35, 1.74, 20.47], [6.6, 5.2, 20.91], [9.2, 3.35, 2.57], [9.24, 5.94, 3.03], [11.48, 5.08, 4.07], [9.21, 1.65, 4.51], [11.46, 0.8, 5.54], [11.46, 3.36, 6.01], [9.19, 2.52, 7.04], [9.17, 5.08, 7.51], [11.43, 4.22, 8.55], [9.17, 0.8, 8.96], [9.18, 5.9, 10.04], [13.63, 1.66, 11.33], [8.97, 1.58, 11.33], [11.46, 2.52, 10.53], [8.84, 4.59, 12.68], [8.89, 1.66, 13.66], [11.28, 2.56, 14.46], [11.2, -0.02, 14.94], [8.94, 0.88, 16.03], [11.19, 4.3, 16.44], [8.91, 5.18, 17.49], [8.92, 2.61, 17.95], [11.16, 3.45, 18.99], [11.16, 0.89, 19.46], [8.88, 1.74, 20.47], [11.13, 5.19, 20.92], [-3.28, 3.04, 12.44]], "top_of_the_easiest_route_A": [[0.06, 5.03, 0.49], [-0.24, 0.86, 22.92], [4.58, 5.03, 0.49], [4.29, 0.86, 22.92], [9.11, 5.03, 0.49], [8.82, 0.86, 22.92], [0.8, 2.63, 0.24], [2.66, 1.52, 0.98], [2.45, 4.25, 1.65], [2.05, 0.12, 22.04], [-0.24, 3.44, 22.35], [2.27, 4.42, 23.31], [5.33, 2.63, 0.24], [7.18, 1.52, 0.98], [6.98, 4.25, 1.65], [6.58, 0.12, 22.04], [4.29, 3.44, 22.35], [6.79, 4.42, 23.31], [9.86, 2.63, 0.24], [11.71, 1.52, 0.98], [11.51, 4.25, 1.65], [11.11, 0.12, 22.04], [8.82, 3.44, 22.35], [11.32, 4.42, 23.31], [0.22, 0.78, 2.06], [2.43, 2.5, 3.52], [0.16, 4.21, 4.99], [-2.12, 5.92, 6.48], [2.4, 1.64, 7.98], [0.09, 3.32, 9.38], [2.27, 5.12, 10.93], [2.26, 0.98, 12.52], [2.08, 5.21, 14.05], [-0.14, 3.46, 15.5], [2.11, 1.77, 17.01], [4.37, 0.05, 18.49], [-0.18, 4.34, 19.98], [2.08, 2.63, 21.42], [4.75, 0.78, 2.06], [6.96, 2.5, 3.52], [4.69, 4.21, 5.0], [2.41, 5.92, 6.48], [6.92, 1.65, 7.98], [4.63, 3.36, 9.44], [7.0, 5.1, 10.97], [6.74, 0.97, 12.51], [6.73, 5.22, 14.05], [4.4, 3.45, 15.56], [6.66, 1.77, 17.0], [8.89, 0.05, 18.48], [4.35, 4.34, 19.98], [6.61, 2.63, 21.42], [9.28, 0.78, 2.06], [11.49, 2.5, 3.52], [9.22, 4.21, 4.99], [6.94, 5.92, 6.48], [11.45, 1.63, 7.98], [9.18, 3.32, 9.39], [11.44, 5.11, 10.92], [11.32, 0.62, 12.48], [11.2, 5.23, 14.12], [8.94, 3.46, 15.49], [11.17, 1.75, 17.0], [13.42, 0.05, 18.48], [8.88, 4.34, 19.98], [11.14, 2.63, 21.43], [0.15, 3.34, 2.56], [0.19, 5.93, 3.02], [2.43, 5.07, 4.06], [0.16, 1.64, 4.5], [2.42, 0.79, 5.53], [2.41, 3.36, 5.99], [0.13, 2.5, 7.01], [0.13, 5.07, 7.48], [2.37, 4.21, 8.5], [0.13, 0.77, 8.93], [0.06, 5.87, 9.99], [2.28, 2.59, 10.47], [3.3, 3.56, 12.6], [-0.21, 4.49, 12.89], [-0.11, 1.74, 13.6], [2.1, 2.64, 14.56], [2.15, 0.04, 15.02], [-0.13, 0.89, 16.04], [2.13, 4.33, 16.48], [-0.15, 5.19, 17.51], [-0.16, 2.62, 17.98], [2.1, 3.46, 19.01], [2.09, 0.9, 19.48], [-0.18, 1.75, 20.48], [2.07, 5.2, 20.92], [4.68, 3.34, 2.56], [4.72, 5.93, 3.02], [6.96, 5.07, 4.06], [4.69, 1.64, 4.5], [6.94, 0.78, 5.52], [6.94, 3.35, 5.99], [4.66, 2.52, 7.02], [4.66, 5.08, 7.49], [6.92, 4.21, 8.51], [4.65, 0.78, 8.91], [4.61, 5.86, 10.03], [6.95, 2.56, 10.44], [4.53, 1.55, 11.25], [5.72, 3.54, 12.4], [4.47, 1.64, 13.73], [6.72, 2.66, 14.53], [6.66, 0.04, 15.02], [4.39, 0.89, 16.08], [6.65, 4.33, 16.48], [4.38, 5.19, 17.5], [4.37, 2.63, 17.97], [6.62, 3.46, 19.01], [6.62, 0.9, 19.48], [4.35, 1.75, 20.48], [6.6, 5.2, 20.92], [9.21, 3.34, 2.56], [9.24, 5.93, 3.02], [11.48, 5.08, 4.06], [9.22, 1.64, 4.5], [11.47, 0.78, 5.52], [11.47, 3.35, 5.99], [9.2, 2.5, 7.01], [9.19, 5.07, 7.48], [11.44, 4.22, 8.51], [9.16, 0.77, 8.93], [9.21, 5.88, 10.0], [13.61, 1.59, 11.3], [9.13, 1.62, 11.32], [11.42, 2.5, 10.4], [9.07, 4.48, 12.82], [9.0, 1.72, 13.62], [11.2, 2.57, 14.64], [11.2, -0.03, 14.96], [8.92, 0.89, 16.04], [11.18, 4.34, 16.49], [8.9, 5.19, 17.5], [8.9, 2.62, 17.97], [11.15, 3.46, 19.01], [11.15, 0.89, 19.48], [8.87, 1.75, 20.48], [11.13, 5.2, 20.92], [-2.28, 3.18, 12.53]]}, "run_times": ["search for forms and paths on the learned potential PET-MAD (143 atoms): 6,904 s on 16 vCPUs (AMD EPYC).", "r²SCAN relaxations of forms, paths and saddles in the DFT code, 16 runs (143 atoms): 17 to 222 s each on one H100.", "force constants on the learned potential PET-MAD, from which DFT's optimiser starts, 15 runs (143 atoms): 38 to 177 s each on 8 vCPUs (AMD EPYC, Intel Xeon).", "search for forms and paths on the learned potential PET-MAD, 13 runs (80 to 143 atoms): 2 to 365 s each on 8 vCPUs (AMD EPYC, Intel Xeon).", "r²SCAN single point, with a search for lower electronic states, in the DFT code, 18 runs (80 to 432 atoms): 19 to 68 s each on one H100.", "PBEsol stresses of the perfect crystal, for its lattice, in the DFT code (3 atoms): 20 s on 16 vCPUs (AMD EPYC).", "PBEsol single point, with a search for lower electronic states, in the DFT code, 8 runs (143 to 432 atoms): 16 to 43 s each on one H100.", "RPBE stresses of the perfect crystal, for its lattice, in the DFT code (3 atoms): 19 s on 16 vCPUs (AMD EPYC).", "RPBE single point, with a search for lower electronic states, in the DFT code, 8 runs (143 to 432 atoms): 17 to 45 s each on one H100.", "r²SCAN relaxations of forms, paths and saddles in the DFT code, 10 runs (80 atoms): 356 to 1,901 s each on 8 vCPUs (AMD EPYC 9755).", "PBEsol single point, with a search for lower electronic states, in the DFT code, 4 runs (80 to 81 atoms): 154 to 190 s each on 8 vCPUs (AMD EPYC, AMD EPYC 9755).", "RPBE single point, with a search for lower electronic states, in the DFT code, 4 runs (80 to 81 atoms): 97 to 304 s each on 8 vCPUs (AMD EPYC, AMD EPYC 9755).", "r²SCAN single point, with a search for lower electronic states, in the DFT code (81 atoms): 251 s on 8 vCPUs (AMD EPYC).", "r²SCAN relaxation (80 atoms): 253 s on 8 vCPUs (AMD EPYC 9755).", "rev-vdW-DF2 stresses of the perfect crystal, for its lattice, in the DFT code (3 atoms): 36 s on 16 vCPUs (Intel Xeon).", "rev-vdW-DF2 single point, with a search for lower electronic states, in the DFT code, 2 runs (80 to 81 atoms): 126 to 286 s each on 8 vCPUs (AMD EPYC, AMD EPYC 9755).", "r²SCAN relaxation (431 atoms): 46 s on one H100.", "rev-vdW-DF2 single point, with a search for lower electronic states, in the DFT code, 2 runs (431 to 432 atoms): 35 to 54 s each on one H100."]}